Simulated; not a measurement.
{"film": "amorphous In–Zn oxide (In:Zn = 1:5)", "defect": "an oxygen vacancy", "method": "Plane-wave PAW DFT in VASP 6.6.1, with the potentials In_d, Ga_d_GW, Zn, O and H, at 450 eV, in a periodic amorphous cell of about 72 metal atoms, made self-consistent at the one k-point (¼, ¼, ¼). Each run begins with a rough one in PBEsol, which in a charged cell gives a BRMIX warning, as it starts from neutral atoms. Every run is a single point at a structure that r²SCAN relaxed in our DFT code, in a cell that a learned potential had quenched. A defect's structure is a minimum from a search about one site. It needn't be the lowest there, nor its charge the stable one. The cell has one defect for about 100 O, and a uniform background cancels any charge. Its O are matched to the perfect film's by the least movement, which also names any vacant site, and a distance from the defect is from the nearest of that site and its H. r²SCAN and LAK are meta-GGAs, and HSE06 is a screened hybrid. A hyperfine coupling, as ESR or ENDOR sees it, is between the cell's one unpaired electron and a nucleus, with the atoms at rest, scalar relativity and no spin–orbit coupling. It has an isotropic (Fermi contact) part and a dipolar one, and its principal values include both. The core's polarisation is included for O, and left out for the metals. The nuclear g-factors are 5.586 for ¹H, −0.758 for ¹⁷O, 1.231 for ¹¹⁵In, 1.344 for ⁶⁹Ga and 0.350 for ⁶⁷Zn, from PySCF's table. An atom's spin is that within its own sphere, so the atoms' spins add up to less than one, and H's small sphere holds only about 37% of a neutral H atom's. The spread is the share of the atoms over which the spin lies, by the participation ratio of their spins' sizes. The pattern's standard deviation is that in field of all the ESR lines together, resolved splittings included, from the couplings of all the cell's In, Ga and H, taken as those isotopes, over all directions, at a g of 2 and in a much greater field. It isn't one line's width, and where one nucleus gives most of it, ESR may see separate lines. In, Ga and Zn count as bonded to O within 2.65, 2.35 and 2.5 Å, and to H within 2.45, 2.2 and 2.25, and H to O within 1.3.", "film's_making": "The film is modelled by 6 cubic, periodic and stoichiometric cells of 150 atoms, with no surface and no hydrogen of their own. A learned potential cooled each from a melt, at 30 K/ps from 1,900 to 700 K, at no pressure. Most compositions were cooled more slowly, but those like this one then tend to crystallise. 2 more of this film's cells were dropped for beginning to crystallise. r²SCAN relaxed the cells to zero pressure, though a cube keeps a shear stress of about 1 GPa, and aged them: it put a vacancy (neutral, and +2) or a proton at each O, or a hydride beside each metal atom, relaxed, undid that and relaxed again, and kept any form that was over 0.04 eV lower with no O–O or metal–metal bond. A wider search can still find lower ones. A sputtered or ALD film isn't made so, and its structure may differ.", "known_errors": "Such a form is almost never the stable one, and many sites have none. Of about 2,100, 99% lay over the mean of the two neighbouring charges in HSE06, and a neutral H atom by 1.7 to 3.2 eV. In eight small radicals in r²SCAN, each element's largest principal values were on average within 3% of those of PySCF with all electrons. In another, whose spin lies in a p orbital of O, r²SCAN's isotropic part there was 50% too large, and HSE06's 4%. At a Zn with spin in its d shell, the core's term that is left out can exceed the isotropic coupling. In six defects' cells in r²SCAN, four k-points moved the largest isotropic coupling by at most 3%, though in three the gap closed, so a larger cell, which wasn't tried, might not hold the electron so. LAK's and HSE06's values are at r²SCAN's structure, and would differ at their own. No second code has repeated a film.", "lab_check": "Against the largest principal values at ten nuclei, of interstitial Zn in ZnSe, H in CaF₂, muonium in MgO and the radicals ZnH, GaO and InO, HSE06's median miss was 5%, with eight within 30%, which passes our bars of 15% and three quarters. r²SCAN's was 5%, and LAK's 6%. But the only Ga and In among them, in GaO and InO, were 46 and 68% too small in HSE06, 30 and 44% in r²SCAN, and 10 and 12% in LAK. We found no measured coupling of a vacancy, or in a film.", "series": "Hyperfine couplings: oxygen vacancies in amorphous In–Zn oxide (In:Zn = 1:5)", "cell": {"name": "cell 5, site 98", "atoms_with_no_defect": "In12 Zn60 O78", "side_Å": 12.18, "film's_density_g/cm³": 5.92}, "charge": "+1", "metals_about_the_vacant_site_in_the_perfect_film": "Zn4", "atoms_within_4_Å_of_the_defect_or_described_below,_by_their_numbers_in_this_cell,_xyz_in_Å": "the vacant site: 0.00 0.00 0.00; Zn 47: -0.58 1.45 0.98; Zn 52: 1.90 -0.02 0.00; Zn 61: -0.44 1.05 -1.68; Zn 69: -0.51 -2.40 0.32; O 144: 1.59 -1.97 0.21; O 100: -0.92 2.62 -0.60; O 83: -1.93 0.04 -2.29; O 79: 2.26 -0.32 -2.00; O 135: -0.42 -2.49 -1.81; Zn 28: -3.03 -0.75 -0.79; O 89: 0.65 2.15 2.32; O 129: -2.31 1.27 1.88; O 139: -2.50 -2.25 0.36; O 73: -0.28 -2.71 2.27; O 124: 3.34 0.91 0.86; In 4: 1.66 -2.48 -1.98; O 130: 1.81 -1.12 3.07; O 91: 0.45 2.03 -3.13; Zn 67: -1.24 -1.57 -3.31; Zn 56: 1.76 -2.84 2.14; In 9: -1.32 5.03 -0.36", "electrons": "one more than O²⁻, OH⁻, H⁻ and H₂ need", "spin's_spread": {"r²SCAN": 0.087, "LAK": 0.083, "HSE06": 0.073}, "atom_with_the_most_spin_in_its_sphere": {"r²SCAN": "O 100", "LAK": "O 100", "HSE06": "O 100"}, "nuclei,_which_are_any_H_and_the_atoms_with_the_most_spin_or_contact_density": [{"nucleus": "¹⁷O of atom 100", "neighbours_(and_how_many_O_each_metal_has)": "Zn at 1.96 Å (3 O), Zn at 2.00 Å (3 O), Zn at 2.08 Å (4 O), In at 2.46 Å (6 O), In at 2.63 Å (6 O)", "from_the_defect_Å": 2.84, "in_the_perfect_film": "Zn at 2.04 Å (4 O), Zn at 2.06 Å (4 O), Zn at 2.07 Å (4 O), In at 2.36 Å (6 O), In at 2.52 Å (6 O)", "moved_from_there_Å": 0.05, "spin_in_s,_p_and_d": {"r²SCAN": "0.007 0.091 0.000", "LAK": "0.007 0.094 0.000", "HSE06": "0.007 0.092 0.000"}, "isotropic_coupling_MHz": {"r²SCAN": -57.9, "LAK": -61.5, "HSE06": -58.9}, "principal_values_MHz": {"r²SCAN": [-40.2, -40.5, -92.8], "LAK": [-44.8, -45.2, -94.4], "HSE06": [-40.8, -41.0, -94.9]}}, {"nucleus": "⁶⁷Zn of atom 52", "neighbours": "O at 1.92, 1.99 and 2.06 Å; nearest metal Zn at 2.99 Å", "from_the_defect_Å": 1.9, "in_the_perfect_film": "O at 1.92, 1.96, 2.02 and 2.11 Å; nearest metal Zn at 3.01 Å", "moved_from_there_Å": 0.15, "spin_in_s,_p_and_d": {"r²SCAN": "0.026 0.034 0.010", "LAK": "0.026 0.035 0.011", "HSE06": "0.030 0.036 0.009"}, "isotropic_coupling_MHz": {"r²SCAN": 117, "LAK": 110, "HSE06": 128}, "principal_values_MHz": {"r²SCAN": [109, 112, 132], "LAK": [101, 104, 126], "HSE06": [119, 121, 142]}}, {"nucleus": "⁶⁷Zn of atom 47", "neighbours": "O at 1.95, 1.96 and 2.00 Å; nearest metal Zn at 2.69 Å", "from_the_defect_Å": 1.85, "in_the_perfect_film": "O at 1.94, 1.95, 1.97 and 2.07 Å; nearest metal Zn at 2.76 Å", "moved_from_there_Å": 0.12, "spin_in_s,_p_and_d": {"r²SCAN": "0.025 0.032 0.010", "LAK": "0.026 0.034 0.009", "HSE06": "0.029 0.035 0.009"}, "isotropic_coupling_MHz": {"r²SCAN": 114, "LAK": 109, "HSE06": 123}, "principal_values_MHz": {"r²SCAN": [106, 108, 128], "LAK": [100, 102, 125], "HSE06": [115, 117, 139]}}, {"nucleus": "⁶⁷Zn of atom 61", "neighbours": "O at 1.90, 1.96 and 1.96 Å; nearest metal Zn at 2.69 Å", "from_the_defect_Å": 2.03, "in_the_perfect_film": "O at 1.92, 1.96, 1.99 and 2.04 Å; nearest metal Zn at 2.76 Å", "moved_from_there_Å": 0.11, "spin_in_s,_p_and_d": {"r²SCAN": "0.021 0.028 0.010", "LAK": "0.020 0.029 0.009", "HSE06": "0.024 0.030 0.008"}, "isotropic_coupling_MHz": {"r²SCAN": 95, "LAK": 89, "HSE06": 102}, "principal_values_MHz": {"r²SCAN": [88, 90, 108], "LAK": [81, 83, 103], "HSE06": [94, 97, 115]}}, {"nucleus": "¹⁷O of atom 144", "neighbours_(and_how_many_O_each_metal_has)": "Zn at 1.99 Å (3 O), Zn at 2.12 Å (5 O), Zn at 2.15 Å (4 O), Zn at 2.21 Å (4 O), In at 2.25 Å (6 O)", "from_the_defect_Å": 2.54, "in_the_perfect_film": "Zn at 2.02 Å (4 O), Zn at 2.04 Å (5 O), Zn at 2.05 Å (4 O), In at 2.20 Å (6 O), Zn at 2.28 Å (5 O)", "moved_from_there_Å": 0.25, "spin_in_s,_p_and_d": {"r²SCAN": "0.003 0.036 0.000", "LAK": "0.003 0.039 0.000", "HSE06": "0.003 0.034 0.000"}, "isotropic_coupling_MHz": {"r²SCAN": -23.7, "LAK": -25.3, "HSE06": -24.6}, "principal_values_MHz": {"r²SCAN": [-16.6, -16.8, -37.7], "LAK": [-18.0, -18.3, -39.6], "HSE06": [-17.7, -17.9, -38.2]}}, {"nucleus": "¹¹⁵In of atom 9", "neighbours": "O at 2.08, 2.12, 2.15, 2.17, 2.33 and 2.46 Å; nearest metal Zn at 2.97 Å", "from_the_defect_Å": 5.21, "in_the_perfect_film": "O at 2.08, 2.13, 2.14, 2.16, 2.34 and 2.36 Å; nearest metal Zn at 3.00 Å", "moved_from_there_Å": 0.06, "spin_in_s,_p_and_d": {"r²SCAN": "0.001 0.001 0.001", "LAK": "0.001 0.001 0.001", "HSE06": "0.001 0.001 0.001"}, "isotropic_coupling_MHz": {"r²SCAN": 21.7, "LAK": 14.8, "HSE06": 19.4}, "principal_values_MHz": {"r²SCAN": [19.6, 19.8, 25.8], "LAK": [12.6, 12.8, 19.1], "HSE06": [17.1, 17.3, 23.7]}}], "ESR_pattern's_standard_deviation_mT": {"whole": {"r²SCAN": 3.1, "LAK": 2.5, "HSE06": 2.6}, "without_the_nucleus_that_adds_most": {"r²SCAN": 2.2, "LAK": 1.9, "HSE06": 1.7}}, "run_times": ["r²SCAN single point with spin, and hyperfine couplings, in VASP (149 atoms): 996 s on 16 vCPUs (Intel Xeon).", "LAK single point with spin, and hyperfine couplings, in VASP (149 atoms): 1,757 s on 16 vCPUs (AMD EPYC).", "HSE06 single point with spin, and hyperfine couplings, in VASP (149 atoms): 3,105 s on 32 vCPUs (Intel Xeon)."]}